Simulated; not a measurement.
{"formula": "AlAm2TaO6", "space_group": "I4/m", "property": "relaxed structure and formation energy", "method": {"name": "r²SCAN", "program": "dft", "known_error": "On compounds of Pa to Cm in our tests, with or without rVV10, it missed over 50 measured formation enthalpies by 0.07 to 0.08 eV per atom and 147 volumes by 2.2% on average."}, "notes": ["DFT took every step of the relaxation. No distortion of lower symmetry was looked for, except any that an order of spins or orbitals brings, so the crystal may be unstable against one.", "The values with spin–orbit coupling rest on a further run, with no atom moved and the spins started along c. All the others leave it out. With Pa to Cm we haven't tested the coupling's effect on the formation energy against measurement, and it can differ much between functionals and between programs.", "The hull is built from a list of measured and predicted phases of these elements, in the same method. Most of those were relaxed by a learned potential and then loosely by DFT, which in a few left the potential's cell as it was.", "In our tests the cohesive energies of 22 transition metals missed by 0.4 eV per atom on average, and a compound carries its elements' errors in proportion.", "In our tests the cohesive energies of Th to Cm missed by up to 1 eV per atom.", "The density takes Am's mass number as 243.", "A label such as O1 counts that element's sites, in the structure's order.", "Nearly all the compounds of Am from which the hull is built are copies of like elements' compounds, so a missing competing phase is likelier than usual.", "A partly filled 5f shell has several states in r²SCAN, and a calculation can end in one that is up to 0.1 eV per atom above the lowest, with another gap and another ranking of the magnetic orders. In our tests against measurement, r²SCAN bound trivalent americium too weakly, by about 0.8 eV for each Am atom, and tetravalent by 0.4. So it can make americium divalent where it really isn't.", "The moments on americium are the spins alone, without the orbital moment. In trivalent americium, the usual kind, the orbital moment cancels the spin, so americium may really have no moment.", "Americium has no stable isotope, so this crystal is radioactive.", "Its two gaps alone don't show whether spin–orbit coupling has inverted the bands.", "With spin–orbit coupling a gap in r²SCAN is usually too narrow, unless the bands are inverted, so it needn't be nearer the real one than the gap without.", "r²SCAN can choose the wrong magnetic order, or give one to a crystal that really has none."], "caution": "Some of these results are doubtful; see the notes after them.", "structure": {"cell": {"a": 5.493, "c": 7.842}, "sites": [["Al", "2a", 0, 0, 0], ["Am", "4d", 0, 0.5, 0.25], ["Ta", "2b", 0, 0, 0.5], ["O", "4e", 0, 0, 0.2443], ["O", "8h", 0.2116, 0.2763, 0]], "relaxed_in": "r²SCAN", "before_relaxation": {"source": "a guess, made by putting other elements into another crystal's structure, with its cell estimated from like compounds, by learned potentials and a fit to DFT's volumes", "space_group": "I4/m", "cell": {"a": 5.587, "c": 7.993}, "sites": [["Al", "2a", 0, 0, 0], ["Am", "4d", 0, 0.5, 0.25], ["Ta", "2b", 0, 0, 0.5], ["O", "4e", 0, 0, 0.2445], ["O", "8h", 0.2186, 0.2689, 0]]}}, "values": {"formation_energy_eV_per_atom": -3.181, "energy_above_hull_meV_per_atom": 0, "cohesive_energy_eV_per_atom": 6.5, "band_gap_eV": 0.45, "gap_is_direct": true, "least_direct_gap_eV": 0.45, "density_g_per_cm3": 11.09, "volume_Å3_per_atom": 11.83, "magnetic_order": "antiferromagnetic", "kind_of_order_is_decided_in_this_method": true, "net_moment_μB_per_formula_unit": 0.0, "formation_energy_with_spin_orbit_eV_per_atom": -3.147, "band_gap_with_spin_orbit_eV": 0.06, "dimensions_of_bonding": 3, "is_polar": false, "nearest_neighbours_Å": {"Al–O": 1.91, "Ta–O": 2.0, "Am–O": 2.59}, "neighbours": {"Al": "6 O (4 at 1.91 and 2 at 1.92 Å) [AlO₆ octahedron]", "Am": "12 O (4 at 2.59, 4 at 2.75 and 4 at 2.94 Å) [AmO₁₂ cuboctahedron]", "Ta": "6 O (4 at 2.00 and 2 at 2.01 Å) [TaO₆ octahedron]", "O1": "1 Al at 1.92 Å, 1 Ta at 2.01 Å (Al–O–Ta 180°) and 4 Am at 2.75 Å", "O2": "1 Al at 1.91 Å, 1 Ta at 2.00 Å (Al–O–Ta 165°) and 4 Am (2 at 2.59 and 2 at 2.94 Å)"}, "shortest_distances_of_other_pairs_Å": {"Al–Am": 3.37, "Am–Ta": 3.37, "Al–Ta": 3.88, "Am–Am": 3.88}, "lowest_mixture_of_other_formulas": [{"formula": "AlAmO3", "space_group": "Pnma", "share_of_atoms": 0.5, "formation_energy_eV_per_atom": -3.312, "structure_is_by_analogy": true}, {"formula": "Am2Ta2O7", "space_group": "Cmcm", "share_of_atoms": 0.314, "formation_energy_eV_per_atom": -3.175, "structure_is_by_analogy": true}, {"formula": "Am3TaO7", "space_group": "Cmcm", "share_of_atoms": 0.157, "formation_energy_eV_per_atom": -3.294, "structure_is_by_analogy": true}, {"formula": "Ta", "space_group": "P-42_1m", "share_of_atoms": 0.029, "formation_energy_eV_per_atom": -0.01, "lies_below_the_elements_reference": true, "structure_is_from": "the Materials Project"}], "energy_above_that_mixture_meV_per_atom": -9}, "notes_on_the_results": {"notes": ["Through its 6 O, Al shares faces with 8 Am, and corners with 6 Ta. Through its 12 O, Am shares faces with 4 Al, 6 Am and 4 Ta, and corners with 12 Am. Through its 6 O, Ta shares faces with 8 Am, and corners with 6 Al.", "The formation energy is relative to fcc Al, distorted double hcp Am (antiferromagnetic in r²SCAN, unlike the real metal), bcc Ta and O₂ molecules.", "Another structure of this formula, one built by analogy with a form of Eu₂AlTaO₆, in space group Fm-3m, lies 5 meV per atom above the crystal, which counts as a tie, and has nearly the same volume.", "The relaxed crystal is itself among the listed phases, one built by analogy with a form of Eu₂AlTaO₆.", "The band gap is direct, at Γ. The valence bands are as high at a point near k = (0.13, 0, 0), to within 0.01 eV. r²SCAN puts the filled 5f levels of americium too high and the empty ones too low, so the real gap may be much wider than r²SCAN's, as it was by 1.5 to 2 eV in our tests of three dioxides. Here k is in the reciprocal axes of the conventional cell."]}, "run_times": {"relaxation_and_ground_state": ["r²SCAN single point, 8 runs (spin-polarised): from 9 s (10 atoms, 4×4×4 k-mesh) to 75 s (10 atoms, 300 k-points) on 4 vCPUs, summing to 4.7 min.", "r²SCAN single point, 6 runs (spin-polarised): from 8 s (20 atoms, 72 k-points, light settings) to 56 s (40 atoms, 36 k-points, light settings) on 16 vCPUs, summing to 2.0 min.", "r²SCAN relaxation, 2 runs (10 atoms, spin-polarised): 32 s (300 k-points, 5 steps) and 40 s (144 k-points, 7 steps) on 16 vCPUs.", "r²SCAN single point with band energies (10 atoms, 300 k-points, bands at 149 k-points, spin-polarised): 19 s on 16 vCPUs (AMD EPYC).", "r²SCAN single point with band energies, 2 runs (10 atoms, spin-polarised): 43 s (5×5×5 k-mesh, bands at 10 k-points) and 70 s (300 k-points, bands at 21 k-points) on 4 vCPUs (Intel Xeon).", "r²SCAN+SOC single point with band energies, 2 runs (10 atoms, 5×5×5 k-mesh): 63 s (bands at 10 k-points) and 98 s (with a search for the band edges over many further k-points) on 16 vCPUs.", "Together these used 2.1 vCPU-hours."]}}